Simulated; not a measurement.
{"formula": "FeCo2Pt8", "space_group": "C2/m", "property": "magnetic moments under pressure", "method": {"name": "r²SCAN, from cells of slightly less and more volume with the shape and atoms relaxed, at 0 K", "program": "dft", "known_error": "In our tests of r²SCAN on three strongly magnetic metals, the net moment's fall with pressure was within 12% of the measured one in two of them, but three times too small in YFe₂, and in 29 crystals whose d ln m/d ln V was 1 or more, another meta-GGA found no magnetic order in half, and typically differed by a factor of two in the rest."}, "notes": ["The values leave out spin–orbit coupling.", "The remaining notes are on the crystal's structure and ground state.", "r²SCAN puts the magnetic metals Cr, Fe and Co too low in energy beside many of their compounds, so one that has been made can seem unstable, most of all where that element is among its competing phases.", "r²SCAN can give a metal moments that are too large, or that the real one lacks, and can choose the wrong order."], "values": {"log_moment_slope_with_log_volume": 0.44, "hydrostatic_bulk_modulus_GPa": 233}, "structure": {"cell": {"a": 13.941, "b": 3.883, "c": 6.082, "beta": 105.09}, "sites": [["Fe", "2a", 0, 0, 0], ["Co", "4i", 0.2737, 0, 0.3682], ["Pt", "4i", 0.0971, 0, 0.452], ["Pt", "4i", 0.181, 0, 0.9165], ["Pt", "4i", 0.3601, 0, 0.8094], ["Pt", "4i", 0.4533, 0, 0.2697]], "relaxed_in": "r²SCAN", "starting_structure": "a calculated one from the Alexandria database"}, "ground_state": {"method": "r²SCAN", "program": "dft", "energy_above_hull_meV_per_atom": 34, "magnetic_order": "ferromagnetic"}, "notes_on_the_results": {"notes": ["With 2% less and more volume (steps of 0.02 in ln V), and the shape and atoms relaxed, in the same magnetic order, the pressure changes by +4.91 and −4.40 GPa, which is a bulk modulus of 233 GPa. Each 1% of volume changes a by 0.31%, b by 0.40% and c by 0.28%, and the angles too.", "The integral of the spin density's size, which is 1.03 μB per atom, changes by −0.92% when squeezed and by +0.85% when stretched, so d ln m/d ln V is 0.44. The net moment changes by −0.105 and +0.099 μB per formula unit."]}, "run_times": {"this_property": ["r²SCAN relaxation in a fixed cell, 7 runs (11 atoms, 600 k-points, spin-polarised): from 62 s (2 steps) to 2.0 min (3 steps) on 16 vCPUs (Intel Xeon), summing to 11 min."]}}